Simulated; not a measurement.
{"formula": "YCuW2O8", "space_group": "P2/c", "property": "dielectric response", "method": {"name": "r²SCAN perturbation theory, at 0 K", "program": "dft"}, "notes": ["In our tests on crystals that have gaps under 1.5 eV and no Pb or Bi, the electronic permittivity was up to 40% off.", "Our six compounds of Cu had electronic permittivities 15 to 38% too high.", "The indices and the reflectance, at normal incidence, hold well below the gap and above the vibrations, and the polarisability is by Clausius and Mossotti's relation. A single permittivity is a mean over directions, and the single index and the reflectance follow from the mean electronic permittivity. The principal indices are listed lowest first, and the birefringence is their spread.", "Tensors have x along a and y in the plane of a and b, and a Born tensor is that of the atom at its site's listed position, with a row for each direction of the field. An element's sites are numbered in the structure's order.", "The listed frequencies are harmonic, at Γ and transverse, with each degenerate set given once. Stability away from Γ wasn't calculated.", "The values leave out spin–orbit coupling.", "The remaining notes are on the crystal's structure and ground state.", "r²SCAN binds monovalent Cu in oxides too weakly against divalent Cu and the metal, by about 0.1 eV for each Cu atom in our test against measurement. So it makes Cu₂O unstable against CuO and Cu, though the real one is stable.", "r²SCAN puts Cu's and Ag's filled d levels too high, so such a compound's gap is typically 0.8 to 1.5 eV too narrow, and can close."], "caution": "Some of these results are doubtful; see the notes after them.", "structure": {"cell": {"a": 4.982, "b": 5.895, "c": 10.889, "beta": 113.73}, "sites": [["Y", "2e", 0, 0.1869, 0.25], ["Cu", "2f", 0.5, 0.7762, 0.25], ["W", "4g", 0.235, 0.323, 0.9833], ["O", "4g", 0.1502, 0.4164, 0.6138], ["O", "4g", 0.2122, 0.1317, 0.1064], ["O", "4g", 0.2734, 0.1358, 0.8612], ["O", "4g", 0.3498, 0.3869, 0.4067]], "relaxed_in": "r²SCAN", "starting_structure": "a measured one from the Crystallography Open Database"}, "values": {"static_permittivity": 20.5, "electronic_permittivity": 6.1, "ionic_permittivity": 14.4, "refractive_index": 2.47, "principal_refractive_indices": [2.238, 2.5, 2.652], "birefringence": 0.414, "reflectance_below_the_gap": 0.179, "electronic_polarisability_Å3_per_formula_unit": 22.0, "static_permittivity_tensor": [[16.7, 0, -1.7], [0, 21.3, 0], [-1.7, 0, 23.6]], "electronic_permittivity_tensor": [[6.73, 0, -0.38], [0, 5.01, 0], [-0.38, 0, 6.55]], "born_charges_e": [{"site": "Y", "mean": 4.7, "tensor": [[3.98, 0, -0.27], [0, 4.4, 0], [-0.39, 0, 5.72]]}, {"site": "Cu", "mean": 0.81, "tensor": [[0.6, 0, 0.28], [0, 0.93, 0], [0.45, 0, 0.91]]}, {"site": "W", "mean": 5.86, "tensor": [[6.71, -0.32, -0.48], [-0.28, 5.48, 0.07], [0.08, -0.23, 5.38]]}, {"site": "O1", "mean": -2.05, "tensor": [[-2.88, -1.33, -0.5], [-0.93, -1.64, 0.03], [-0.2, 0.08, -1.63]]}, {"site": "O2", "mean": -2.27, "tensor": [[-1.88, -0.5, 1.37], [-0.49, -1.98, 1.13], [1.35, 1.25, -2.96]]}, {"site": "O3", "mean": -1.82, "tensor": [[-1.26, 0.73, 0.62], [0.33, -2.31, -1.18], [0.11, -1.42, -1.89]]}, {"site": "O4", "mean": -2.47, "tensor": [[-2.98, 0.62, -1.02], [0.68, -2.21, -0.43], [-1.37, -0.43, -2.21]]}], "infrared_active_frequencies_cm-1": [31, 46, 72, 112, 125, 126, 153, 159, 187, 226, 230, 258, 265, 277, 288, 291, 311, 344, 356, 384, 389, 430, 449, 457, 504, 558, 592, 682, 684, 760, 839, 841, 884], "permittivity_that_each_adds": [2.36, 2.87, 0.37, 0.18, 0.02, 1.14, 0.11, 0.65, 0.78, 0.67, 0.11, 0.69, 0.19, 0.1, 0.85, 0.0, 0.03, 0.41, 0.19, 0.11, 0.07, 0.11, 0.09, 0.22, 0.22, 0.92, 0.02, 0.29, 0.06, 0.51, 0.04, 0.03, 0.01], "other_optical_frequencies_cm-1": [68, 71, 92, 104, 115, 122, 140, 153, 160, 169, 185, 209, 215, 227, 232, 261, 280, 282, 310, 323, 367, 370, 409, 420, 477, 477, 545, 548, 673, 681, 688, 706, 756, 766, 827, 874], "highest_polar_longitudinal_frequency_cm-1": 889}, "ground_state": {"method": "r²SCAN", "program": "dft", "energy_above_hull_meV_per_atom": 16, "magnetic_order": "none"}, "notes_on_the_results": {"notes": ["The least direct gap is only 1.30 eV in r²SCAN, whose gaps are usually too narrow, so the electronic permittivity and the figures that grow with it may be too large. In our tests r²SCAN's ε∞ was 7% above measurement in GaAs, but 29% in Cu₂O, whose band edge has d states.", "Of the 14.4 that the ions add to the mean permittivity, 2.87 comes from the vibration at 46 cm⁻¹ (kinetic energy 64% W, 24% O and 11% Y) and 2.36 from that at 31 cm⁻¹ (52% W and 32% O). The polar vibrations' mean frequency, weighted by what each adds and taken over inverse squares, is 59 cm⁻¹.", "The lowest optical vibration's kinetic energy is 52% W and 32% O, and the highest one's 91% O.", "The structure's symmetry forbids piezoelectricity."], "on_the_method": {"known_error": "In our tests against measurements, in r²SCAN, electronic permittivities over 5, in transition metals' compounds, were typically 16% too high (12 crystals), and static ones from 20 to 40 were 16% off (20, mostly measured at room temperature)."}}, "run_times": {"this_property": ["r²SCAN DFPT Γ-point phonons, permittivity and Born charges with their ground state (24 atoms, 80 k-points, further k-points of its own for the field's response): 2.3 min on 16 vCPUs (AMD EPYC).", "r²SCAN DFPT Γ-point phonons with their ground state (24 atoms, 336 k-points): 4.8 min on 16 vCPUs (AMD EPYC).", "Together these used 1.9 vCPU-hours."]}}